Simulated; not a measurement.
{"formula": "Ba2PdAuBi2", "space_group": "P-6m2", "property": "Bader charges", "method": {"name": "r²SCAN+rVV10, with Bader's analysis of the density", "program": "our DFT code", "known_error": "In our tests on over 100 crystals, our DFT code's and VASP's mean charges of an element differed by 0.01 e in the median, and by about 0.3 e at most, in perchlorates, where our DFT code's match a calculation with all the electrons."}, "notes": ["Sites are numbered by element in the order of the structure's list, and are given only where an element's atoms differ by 0.05 e or more.", "A Bader charge is not an oxidation state: in a salt it's usually smaller, and in an alloy it also counts how the atoms share the space.", "Our own script averages the atoms' charges, and gives any maximum of the density on a bond between two like atoms of a non-metal or metalloid to those atoms.", "Electrons between the atoms, as in an electride, count as an atom's unless the density has a maximum there.", "The values leave out spin–orbit coupling."], "values": {"mean_charges_e": {"Ba": 1.33, "Pd": -0.73, "Au": -0.82, "Bi": -0.55}, "charges_of_unlike_sites_e": {"Bi1": -0.42, "Bi2": -0.69}, "mean_basin_volumes_Å3": {"Ba": 28.6, "Pd": 28.5, "Au": 31.6, "Bi": 37.0}}, "structure": {"cell": {"a": 4.789, "c": 9.634}, "sites": [["Ba", "2g", 0, 0, 0.2429], ["Pd", "1c", "1/3", "2/3", 0], ["Au", "1f", "2/3", "1/3", 0.5], ["Bi", "1d", "1/3", "2/3", 0.5], ["Bi", "1e", "2/3", "1/3", 0]], "relaxed_in": "r²SCAN+rVV10", "starting_structure": "a calculated one from the Open Quantum Materials Database"}, "ground_state": {"method": "r²SCAN+rVV10", "program": "our DFT code", "energy_above_hull_meV_per_atom": 0, "magnetic_order": "none"}, "notes_on_the_results": {"notes": ["The remaining notes are on the crystal's structure and ground state.", "Spin–orbit coupling takes the ground state's density of states at the Fermi level from 0.25 to 0.40 per eV per atom."]}, "run_times": {"this_property": ["Our DFT code, r²SCAN+rVV10 single point with Bader charges (6 atoms, 605 k-points): 30 s on 4 vCPUs (AMD EPYC)."]}}